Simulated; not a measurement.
{"what": "The passage of one Cu atom through monolayer 1T-PtS₂ with no defect.", "series": ["Metals through monolayer 1T-PtS₂ with no defect (the metal changes)", "Cu through openings in monolayer 1T-PtS₂ (the opening changes)", "Cu through sheets with no defect (the sheet changes)"], "method": "Plane-wave PAW DFT in our DFT code, with a smooth cutoff about 570 eV, Gaussian smearing of 0.01 eV, a dipole correction and a search for lower electronic states at each minimum and top. Structures, and every value that names no other method, are from r²SCAN+rVV10 on Γ alone, at its own lattice constant. The values of HSE06+rVV10, rev-vdW-DF2, RPBE are single points at those structures, and not their own minima or saddles. HSE06's rVV10 has our DFT code's own fitted damping. RPBE has no dispersion. Each value under energies includes the change that r²SCAN+rVV10 gave on a Γ-centred 3×3 k-mesh. The periodic cell is neutral, with one guest, and the sheet free-standing, with no substrate, metal film or field. Energies are static, with no zero-point or thermal terms, and with collinear spin and no spin–orbit coupling.", "search": "The learned potential PET-MAD-S 1.6 proposed the structures: it dropped the atom on up to ten spots of each face (or of one, where they're alike) and put it at 16 random places in the sheet, all within 2.4 Å of the cell's middle, and relaxed 14 ways through, of which 2 had their minima relaxed in DFT. The minima and tops given here were then relaxed in r²SCAN+rVV10, with every atom free and the cell fixed, the tops by a climbing elastic band. The atom was also dropped on any of the usual sites that those lacked in r²SCAN+rVV10 itself. The path is the lowest over all those hops, which may be joined through copies by symmetry. Hops that looked far lower than the highest weren't climbed. No path was tried on which the atom stays behind in place of one of the sheet's, so a lower route may exist. The landings and the path were chosen on the coarser k-mesh. In choosing the deepest minimum, one more within 0.15 eV of the lowest was also compared on the finer one.", "lab_check": "The barriers are unchecked, as we found no measured one for a metal's passage through a known opening. Against related measurements, mostly on supported sheets or bulk crystals, r²SCAN+rVV10 missed two of our marks. Taking a top under the free atom's energy plus 0.3 eV as passable, it gave 4 of 5 reported outcomes (3 of them inferred with DFT's help), but not the only one that was blocked, Au at bilayer silica. For K on graphene it gave a binding 46% (0.46 eV) stronger, and a height just over 7% lower, than those on graphite, against marks of 25% and 7%. It met our marks on 6 bond lengths in graphene's holes (1.2% off on average; 4 are EXAFS fits of N-doped carbon powders) and on adatoms' sites and magnetism (5 of 6 right, but not Co's site).", "known_errors": "The search can miss a lower path or minimum. A second one, with other random starts and twice the effort, moved 5 of 58 random cases' barriers by over 0.1 eV: one down by 0.4 eV (53%), and four up by 8 to 14%. Another learned potential led DFT to a barrier over 0.1 eV lower in 2 of 27 (by 4 to 5%), and to such a deeper minimum in 1 of 28 (by 7% of its binding). Cells about twice as large moved 10 barriers by 0.05 eV on average (1.5% of their mean, but 45% of the smallest), and their binding energies by up to 7%, though the cases that depend most on the k-mesh weren't among them. In 4 cases VASP, on the same structures, differed by up to 0.02 eV in the barrier (at most 8%) and up to 0.13 eV in the binding energy (29% of that one).", "definitions": "A minimum counts if the guest has pulled none of the sheet's atoms from its place, or else only where no other was found. A landing is the lowest such one that an atom dropped from that side relaxed into, which can lie within the sheet, or at which the proposed paths stopped at over 1.8 Å from the middle on that side, if the way from there has the same top. A barrier is the path's top over that landing, so it leaves out the energy to get away again afterwards. The binding energy is the free atom's and the empty sheet's, less that of the deepest minimum that counts, which needn't lie on the path. A height is over the sheet's middle plane, as that lies about the atom. The solid metal is fcc Cu.", "empty_sheet": {"cell": "Pt16S32", "unstrained_lattice_constant_A": 3.524, "faces_are_alike": true, "widest_straight_channel_radius_to_the_nuclei_A": 1.16, "cell_moment_muB": {"r²SCAN+rVV10": 0.0, "HSE06+rVV10": 0.0, "rev-vdW-DF2": 0.0, "RPBE": 0.0}, "highest_filled_and_lowest_empty_level_from_the_upper_vacuum_eV": {"r²SCAN+rVV10": [-6.82, -4.58], "HSE06+rVV10": [-7.11, -4.36]}}, "free_atom_moment_muB": {"r²SCAN+rVV10": 1.0, "HSE06+rVV10": 1.0, "rev-vdW-DF2": 1.0, "RPBE": 1.0}, "energies": {"barrier_from_above_eV": {"r²SCAN+rVV10": 2.19, "HSE06+rVV10": 2.51, "rev-vdW-DF2": 2.26, "RPBE": 2.39}, "binding_energy_eV": {"r²SCAN+rVV10": 2.25, "HSE06+rVV10": 1.75, "rev-vdW-DF2": 1.83, "RPBE": 1.28}, "top_over_the_free_atom_eV": {"r²SCAN+rVV10": -0.06, "HSE06+rVV10": 0.76, "rev-vdW-DF2": 0.43, "RPBE": 1.11}, "deepest_minimum_over_the_solid_metal_eV": {"r²SCAN+rVV10": 1.89}, "top_over_the_solid_metal_eV": {"r²SCAN+rVV10": 4.08}}, "agreement": {"barrier_from_above": "The 4 functionals span 0.32 eV (15% of r²SCAN+rVV10's value), and agree on the sign.", "binding_energy": "The 4 functionals span 0.97 eV (43% of r²SCAN+rVV10's value), and agree on the sign.", "top_over_the_free_atom": "The 4 functionals span 1.17 eV, and differ in sign."}, "rates": {"about": "log₁₀ of the passages a second of an atom at the upper landing, by Arrhenius's law with an assumed, and not calculated, attempt frequency of 10¹³ per second. It leaves out getting away on the far side, and the atom's leaving by easier ways.", "at_100_C": {"r²SCAN+rVV10": -16.6, "HSE06+rVV10": -20.9, "rev-vdW-DF2": -17.5, "RPBE": -19.3, "spread_in_decades": 4.3}, "at_400_C": {"r²SCAN+rVV10": -3.4, "HSE06+rVV10": -5.8, "rev-vdW-DF2": -3.9, "RPBE": -4.9, "spread_in_decades": 2.4}}, "landing_from_above": {"height_A": 2.4, "nearest_neighbours_A": {"S": [2.27, 2.28, 2.28]}, "guest_hirshfeld_moment_muB": 0.07, "guest_bader_charge_e": 0.54, "largest_move_of_a_sheet_atom_A": 0.09, "cell_moment_muB": {"r²SCAN+rVV10": 1.0, "HSE06+rVV10": 1.0, "rev-vdW-DF2": 1.0, "RPBE": 1.0}, "about_the_moments": "On the finer k-mesh r²SCAN+rVV10 gives the cell 0.78 μB, so these moments, and the splitting of any levels, come partly from the coarser one.", "highest_filled_and_lowest_empty_level_from_the_upper_vacuum_eV": {"r²SCAN+rVV10": [-5.17, -4.84], "HSE06+rVV10": [-5.27, -4.6]}}, "top_of_the_path": {"height_A": -0.03, "nearest_neighbours_A": {"S": [2.12, 2.14], "Pt": [2.27, 2.27]}, "guest_hirshfeld_moment_muB": 0.0, "guest_bader_charge_e": 0.57, "sheet_bonds_opened": ["Pt–S from 2.39 to 3.66 Å", "Pt–S from 2.39 to 3.66 Å"], "largest_move_of_a_sheet_atom_A": 0.68, "cell_moment_muB": {"r²SCAN+rVV10": 1.0, "HSE06+rVV10": 1.0, "rev-vdW-DF2": 1.0, "RPBE": 1.0}, "highest_filled_and_lowest_empty_level_from_the_upper_vacuum_eV": {"r²SCAN+rVV10": [-6.03, -5.57], "HSE06+rVV10": [-6.39, -5.45]}, "energy_of_bending_the_sheet_alone_eV": 4.64}, "path": {"about": "From above to below, in r²SCAN+rVV10, without the finer mesh. Energies count from the landing from above, and the images' include the smearing's entropy.", "steps": [{"minimum_eV": 0.0, "height_A": 2.4, "nearest_neighbours_A": {"S": [2.27, 2.28, 2.28]}}, {"hop": "not climbed, as it looked far lower than the highest"}, {"minimum_eV": 0.24, "height_A": 2.53, "nearest_neighbours_A": {"S": [2.31, 2.31, 2.31], "Pt": [2.61]}}, {"hop": "a copy of another by symmetry", "top_eV": 2.16, "images_height_A": [2.53, 2.19, 1.74, 0.91, -0.03, -0.79, -1.67, -1.99, -2.4], "images_eV": [0.24, 0.11, 0.35, 1.65, 2.16, 1.8, 0.41, 0.25, 0.0], "images_cell_moment_muB": [1.0, 1.0, 1.0, 1.0, 1.0, 1.0, 1.0, 1.0, 1.0], "its_dips_relaxed": [{"minimum_eV": 0.1, "height_A": 2.2, "nearest_neighbours_A": {"S": [2.16, 2.37, 2.38], "Pt": [2.49]}}]}, {"minimum_eV": 0.0, "height_A": -2.4, "nearest_neighbours_A": {"S": [2.27, 2.28, 2.28]}}]}, "structures": {"about": "Cartesian positions in Å, from r²SCAN+rVV10, of the guest and of 24 of the sheet's atoms about its way.", "cell": [[14.094, 0.0, 0.0], [-7.047, 12.206, 0.0], [0.0, 0.0, 16.0]], "empty": ["Pt -0.88 1.53 0.00", "S 0.88 0.51 1.25", "S -0.88 -0.51 -1.25", "S -0.88 3.56 1.25", "S -2.64 2.54 -1.25", "Pt 0.88 -1.53 0.00", "S 2.64 -2.54 1.25", "S 0.88 -3.56 -1.25", "Pt 2.64 1.53 0.00", "S 4.40 0.51 1.25", "S 2.64 -0.51 -1.25", "Pt 0.88 4.58 0.00", "S 2.64 3.56 1.25", "S 0.88 2.54 -1.25", "Pt 4.40 -1.53 0.00", "S 4.40 2.54 -1.25", "S -4.40 -2.54 1.25", "Pt -4.40 1.53 0.00", "S -2.64 0.51 1.25", "S -4.40 -0.51 -1.25", "Pt -0.88 -4.58 0.00", "Pt -2.64 -1.53 0.00", "S -0.88 -2.54 1.25", "S -2.64 -3.56 -1.25"], "landing_from_above": ["Cu -0.88 -0.51 2.43", "Pt -0.88 1.53 0.02", "S 0.84 0.49 1.32", "S -0.88 -0.51 -1.24", "S -0.88 3.57 1.25", "S -2.63 2.53 -1.24", "Pt 0.89 -1.53 0.02", "S 2.65 -2.55 1.25", "S 0.88 -3.55 -1.24", "Pt 2.66 1.53 0.00", "S 4.42 0.52 1.24", "S 2.63 -0.51 -1.24", "Pt 0.88 4.58 0.00", "S 2.66 3.57 1.24", "S 0.87 2.53 -1.24", "Pt 4.41 -1.52 0.00", "S 4.43 2.56 -1.29", "S -4.41 -2.55 1.25", "Pt -4.42 1.53 0.00", "S -2.60 0.48 1.32", "S -4.39 -0.51 -1.24", "Pt -0.88 -4.59 0.00", "Pt -2.65 -1.53 0.01", "S -0.88 -2.50 1.32", "S -2.64 -3.55 -1.24"], "top_of_the_path": ["Cu 0.00 0.05 -0.02", "Pt -1.23 1.92 -0.43", "S 1.22 0.24 1.72", "S -1.24 -0.18 -1.72", "S -0.92 3.58 1.16", "S -3.08 2.78 -1.63", "Pt 1.19 -1.82 0.46", "S 3.02 -2.85 1.57", "S 0.97 -3.55 -1.09", "Pt 2.65 1.44 0.17", "S 4.47 0.48 1.38", "S 2.71 -0.66 -0.97", "Pt 0.90 4.59 0.00", "S 2.63 3.56 1.29", "S 0.91 2.56 -1.26", "Pt 4.52 -1.61 0.19", "S 4.30 2.50 -1.20", "S -4.30 -2.49 1.20", "Pt -4.55 1.59 -0.20", "S -2.73 0.68 0.99", "S -4.49 -0.49 -1.38", "Pt -0.88 -4.57 0.02", "Pt -2.65 -1.42 -0.15", "S -0.92 -2.53 1.28", "S -2.60 -3.53 -1.27"]}, "run_times": ["relaxation with r²SCAN+rVV10 in our DFT code (3 atoms): 8 s on 8 vCPUs (AMD EPYC).", "starting structures, relaxed by the learned potential PET-MAD-S 1.6 (48 atoms): 29 s on 4 vCPUs (AMD EPYC).", "r²SCAN+rVV10 relaxations in our DFT code, with searches for lower electronic states, 9 runs (48 to 49 atoms): 41 to 223 s each on 16 vCPUs (AMD EPYC).", "a search for resting places and paths, by the learned potential PET-MAD-S 1.6 (49 atoms): 491 s on 8 vCPUs (AMD EPYC).", "r²SCAN+rVV10 climbing elastic band in our DFT code, with a search for lower electronic states at its top, 2 runs (49 atoms): 761 to 831 s each on 16 vCPUs (AMD EPYC).", "single points in our DFT code, with searches for lower electronic states, by r²SCAN+rVV10, rev-vdW-DF2, RPBE, 5 runs (1 to 49 atoms): 47 to 608 s each on 16 vCPUs (AMD EPYC, Intel Xeon).", "HSE06+rVV10 single point in our DFT code, started from r²SCAN+rVV10's, with searches for lower electronic states, 3 runs (1 to 49 atoms): 24 to 37 s each on one H200.", "single points in our DFT code, with searches for lower electronic states, by r²SCAN+rVV10 (48 atoms): 195 s on 16 vCPUs (AMD EPYC).", "HSE06+rVV10 single point in our DFT code, started from r²SCAN+rVV10's, with searches for lower electronic states (48 atoms): 26 s on one H100.", "r²SCAN+rVV10 relaxation of the solid metal in our DFT code (1 atoms): 9 s on 8 vCPUs (AMD EPYC)."]}